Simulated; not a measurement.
{"formula": "Zn4AsNI2", "space_group": "I-4", "property": "refractive index and optical absorption", "method": {"name": "r²SCAN by independent particles, moved to HSE06's gap, without excitons, local fields, phonons or spin–orbit coupling", "program": "dft", "known_error": "In our tests on 54 crystals with direct gaps over 1.2 eV, it missed the refractive index measured below the gap by 3% on average, while Abbe numbers were about a quarter too high, and absorption near the edge was often only half the measured."}, "notes": ["If p, d or f levels of I form a band edge, spin–orbit coupling mixes them, which can shrink the spread between polarisations.", "The onsets share the error of HSE06's gap. In our tests on 150 semiconductors to which it gave 1 to 4 eV, HSE06 missed the measured gap by 0.3 eV on average, and was up to about 1 eV too narrow in ionic ones.", "The remaining notes are on the crystal's structure and ground state.", "The gap in r²SCAN is typically 20 to 30% too narrow, by our tests.", "With spin–orbit coupling a gap in r²SCAN is usually too narrow, so it needn't be nearer the real one than the gap without."], "caution": "Some of these results are doubtful; see the notes after them.", "values": {"refractive_index_at_long_wavelengths": 2.49, "electronic_permittivity": 6.19, "refractive_index_at_589_nm": 2.71, "refractive_index_at_589_nm_by_polarisation": {"across c": 2.75, "along c": 2.61}, "birefringence_at_long_wavelengths": 0.085, "birefringence_at_589_nm": 0.14, "abbe_number": null, "onset_of_direct_absorption_at_1_per_μm_eV": 2.25, "onset_above_band_gap_eV": 0.05, "onset_of_direct_absorption_at_10_per_μm_eV": 3.48, "direct_absorption_at_589_nm_per_μm": 0, "efficiency_of_an_ideal_solar_cell_0.5_μm_thick_by_direct_absorption_percent": 16.5}, "structure": {"cell": {"a": 5.863, "c": 10.86}, "sites": [["Zn", "8g", 0.131, 0.2829, 0.1379], ["As", "2a", 0, 0, 0], ["N", "2c", 0, 0.5, 0.25], ["I", "2b", 0, 0, 0.5], ["I", "2d", 0, 0.5, 0.75]], "relaxed_in": "r²SCAN", "starting_structure": "a calculated one from the Open Quantum Materials Database"}, "ground_state": {"method": "r²SCAN", "program": "dft", "energy_above_hull_meV_per_atom": 14, "magnetic_order": "none"}, "notes_on_the_results": {"notes": ["Every transition is moved up by 0.54 eV, which makes the least direct gap 2.20 eV, as in HSE06. That is also its band gap.", "The transition across r²SCAN's least direct gap, at Γ, is allowed: its Kane energy 2|p|²/m is 5.79 eV, as a mean over polarisations (8.7 across c and 0.00 along c). That is summed over the 2 transitions within about 0.03 eV of the lowest.", "Some polarisation reaches 1 per μm at 2.22 eV, and at 2.55 eV all of them do, a spread of 0.32 eV. By axis, it is first reached at 2.22 eV across c and 2.55 eV along c.", "Up to 9 eV, the mean ε₂, smoothed by 0.1 eV, has peaks of 5.6 at 4.0 eV and 10 at 5.9 eV.", "The mean index rises by 0.1782 from 656 to 486 nm, for an Abbe number of 9.6, which doesn't count, since the crystal absorbs at or near those wavelengths.", "Sunlight (AM1.5G) offers 10.6 mA/cm² above the band gap of 2.20 eV, of which a film 500 nm thick on a mirror, with no reflection at its front, absorbs 9.5. With only the radiative loss of a perfect absorber with that gap, a film's efficiency would be 16.5%.", "Spin–orbit coupling, which is left out, narrows the least direct gap by 0.19 eV, and may move the onsets by as much. The absorption at 589 nm could then be much stronger."]}, "run_times": {"this_property": ["HSE06 single point (8 atoms, 4×4×4 k-mesh): 20 s on 16 vCPUs (Intel Xeon).", "r²SCAN single point with independent-particle optics (8 atoms, 5×5×5 k-mesh, 87 bands, k·p interpolation between the k-points): 42 s on 4 vCPUs (Intel Xeon).", "r²SCAN single point with independent-particle optics (8 atoms, 5×5×5 k-mesh, 1 k-point for the optics, 15 empty bands): 15 s on 4 vCPUs (AMD EPYC).", "Together these used 9.1 vCPU-minutes."]}}